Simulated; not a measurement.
{"formula": "Pd3Pt2In", "space_group": "P2_1/m", "property": "relaxed structure and formation energy", "method": {"name": "r²SCAN", "program": "our DFT code", "known_error": "On alloys and other crystals with few anions or none in our tests, it missed measured formation enthalpies by 0.05 eV per atom and volumes by 1.5% on average. Its competing phases and elements may have used any of our builds. Put on one zero, their energies agreed within 0.13 meV per atom in nine of ten, but about one magnetic run in fifty ended in another state."}, "notes": ["A learned potential took the relaxation's first steps, and DFT finished it. No distortion of lower symmetry was looked for, except any that an order of spins or orbitals brings, so the crystal may be unstable against one.", "The values with spin–orbit coupling rest on a further run, with no atom moved. All the others leave it out. In our tests on six compounds, our DFT code and VASP differed by 0.01 eV per atom on average in the coupling's effect on the formation energy.", "The hull is built from a list of measured and predicted phases of these elements, in the same method. Most of those were relaxed by a learned potential and then loosely by DFT, which in a few left the potential's cell as it was.", "In our tests the cohesive energies of 22 transition metals missed by 0.4 eV per atom on average, and a compound carries its elements' errors in proportion.", "The states at the Fermi level are averaged over about 0.1 eV.", "A label such as Pd1 counts that element's sites, in the structure's order.", "The formation energy is relative to fcc Pd (ferromagnetic in r²SCAN, unlike the real metal; the moments lower that metal by about 10 meV per Pd atom), fcc Pt and tetragonal In.", "Our list of phases has no other structure of this formula, so none was compared."], "structure": {"cell": {"a": 5.59, "b": 4.003, "c": 8.425, "beta": 91.48}, "sites": [["Pd", "2e", 0.1229, 0.25, 0.0836], ["Pd", "2e", 0.1313, 0.25, 0.7506], ["Pd", "2e", 0.6251, 0.25, 0.4166], ["Pt", "2e", 0.1184, 0.25, 0.4181], ["Pt", "2e", 0.6272, 0.25, 0.0818], ["In", "2e", 0.6308, 0.25, 0.7484]], "relaxed_in": "r²SCAN", "before_relaxation": {"source": "a calculated one from the Alexandria database", "space_group": "P2_1/m", "cell": {"a": 5.672, "b": 4.02, "c": 8.491, "beta": 91.28}, "sites": [["Pd", "2e", 0.1231, 0.25, 0.0842], ["Pd", "2e", 0.1302, 0.25, 0.7507], ["Pd", "2e", 0.6265, 0.25, 0.4159], ["Pt", "2e", 0.1183, 0.25, 0.4181], ["Pt", "2e", 0.6281, 0.25, 0.0815], ["In", "2e", 0.6296, 0.25, 0.748]]}}, "values": {"formation_energy_eV_per_atom": -0.323, "energy_above_hull_meV_per_atom": 23, "cohesive_energy_eV_per_atom": 4.67, "band_gap_eV": 0.0, "states_at_fermi_level_per_eV_per_atom": 0.79, "unenhanced_sommerfeld_coefficient_mJ_per_K2_per_mol_of_atoms": 1.85, "density_g_per_cm3": 14.52, "volume_Å3_per_atom": 15.71, "magnetic_order": "none", "formation_energy_with_spin_orbit_eV_per_atom": -0.313, "band_gap_with_spin_orbit_eV": 0.0, "states_at_fermi_level_with_spin_orbit_per_eV_per_atom": 0.81, "dimensions_of_bonding": 3, "is_polar": false, "nearest_neighbours_Å": {"Pd–Pt": 2.76, "Pd–In": 2.79}, "neighbours": {"Pd1": "5 Pt (1 at 2.77, 2 at 2.82 and 2 at 2.83 Å), 5 Pd (2 at 2.79, 1 at 2.81 and 2 at 2.84 Å) and 2 In at 2.79 Å [cuboctahedron]", "Pd2": "5 Pt (2 at 2.78, 1 at 2.80 and 2 at 2.81 Å), 2 In at 2.79 and 2.80 Å and 5 Pd (1 at 2.81, 2 at 2.82 and 2 at 2.84 Å) [cuboctahedron]", "Pd3": "5 Pt at 2.76 to 2.83 Å, 3 In (1 at 2.79 and 2 at 2.81 Å) and 4 Pd (2 at 2.82 and 2 at 2.84 Å) [cuboctahedron]", "Pt1": "8 Pd at 2.76 to 2.83 Å, 2 Pt at 2.78 Å and 2 In at 2.84 Å [cuboctahedron]", "Pt2": "7 Pd at 2.77 to 2.83 Å, 2 Pt at 2.80 Å and 3 In (1 at 2.81 and 2 at 2.87 Å) [cuboctahedron]", "In": "7 Pd (4 at 2.79, 1 at 2.80 and 2 at 2.81 Å) and 5 Pt (1 at 2.81, 2 at 2.84 and 2 at 2.87 Å) [cuboctahedron]"}, "lowest_mixture_of_other_formulas": [{"formula": "Pd4Pt2In", "space_group": "C2/m", "share_of_atoms": 0.467, "formation_energy_eV_per_atom": -0.305, "structure_is_from": "Alexandria"}, {"formula": "Pd2Pt3In", "space_group": "Fddd", "share_of_atoms": 0.4, "formation_energy_eV_per_atom": -0.342, "structure_is_by_analogy": true}, {"formula": "Pd3In", "space_group": "I4/mmm", "share_of_atoms": 0.133, "formation_energy_eV_per_atom": -0.503, "structure_is_from": "the Materials Project"}], "energy_above_that_mixture_meV_per_atom": 23}, "notes_on_the_results": {"notes": ["The relaxed crystal is itself among the listed phases, one from Alexandria.", "No lower state came from starting with parallel or opposed spins."]}, "run_times": {"relaxation_and_ground_state": ["The learned potential PET-MAD, first guess at the structure, which DFT may not use (12 atoms): 11 s on 4 vCPUs (AMD EPYC).", "Our DFT code, r²SCAN single point, 3 runs (12 atoms): from 16 s (180 k-points, light settings) to 24 s (48 k-points, spin-polarised) on 4 vCPUs (AMD EPYC), summing to 63 s.", "Our DFT code, r²SCAN single point, 9 runs: from 11 s (12 atoms, 180 k-points, spin-polarised, light settings) to 25 s (24 atoms, 98 k-points, spin-polarised, light settings) on 16 vCPUs (AMD EPYC), summing to 2.6 min.", "Our DFT code, r²SCAN relaxation (12 atoms, 210 k-points, 5 steps): 14 s on 16 vCPUs (AMD EPYC).", "Our DFT code, r²SCAN single point with band energies (12 atoms, 252 k-points, bands at 324 k-points): 19 s on 16 vCPUs (AMD EPYC).", "Our DFT code, r²SCAN single point with density of states (12 atoms, 96 k-points, 768-point k-mesh for the density of states): 16 s on 16 vCPUs (AMD EPYC).", "Our DFT code, r²SCAN+SOC single point with density of states (12 atoms, 96 k-points, 768-point k-mesh for the density of states): 89 s on 16 vCPUs (AMD EPYC).", "Together these used 83 vCPU-minutes."]}}